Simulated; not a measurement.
{"material": "amorphous SiO₂/largely crystalline HfO₂ with an oxide layer of 75% Y and 25% Lu", "family": "dipole layers between amorphous silica and largely crystalline hafnia", "design": {"dopant": "Y", "codopant": "Lu", "share": 25}, "added_cations_1e14_per_cm2": {"Lu": 1.81, "Y": 5.44}, "method": "Learned potentials made this structure. NEP89 quenched the two films, and PET-MAD relaxed them, and then, with every mass set to 25 u, melted the middle of the stack at 5000 K, held it at 3200 K for 4.5 ps, cooled it to 1400 K in 9 ps and then to 100 K, and relaxed it. r²SCAN at 500 eV (PAW, Γ point, dipole correction) then relaxed it for up to 12 steps, towards 0.12 eV/Å. Atoms tagged 0 stayed where the potentials put them, and those tagged 2 moved as one body. The undoped stacks' and crystalline oxides' values were calculated beforehand in the DFT code, with the same PAW files. A threshold shift is the vacuum step of a blank, which is the same stack with a layer of HfO₂, less this stack's.", "check_against_measurements": "This method missed its check: for six elements, differences between mean shifts were 0.32 V off, where 0.25 was allowed and predicting no change gives 0.44. That supports a large change's direction, and not its size. The other quantities are unchecked. No measured shift was compared for Lu. Measured with Y alone, in other stacks: −0.14 V for 0.1 nm of its oxide, and −0.22 V for 0.7 nm (Zheng et al., IEEE Transactions on Electron Devices, 2022).", "limits": "There is no silicon channel, gate metal or fixed charge, and the layer was put at the interface by hand. The potentials have no explicit long-range electrostatics. PET-MAD's energies favour large dipoles more than r²SCAN's do, so it probably exaggerates differences between layers. The slab's free faces can set its gap. The melt's height is fixed by an assumed volume for each oxide, which the added thickness mostly repeats.", "note": "This is one small glass. Its step scatters from glass to glass by 0.6 to 1.2 V, depending on the layer, so only the mean of many is a prediction. A state's shares are as the DFT code divides it among the atoms, and another division would give other shares.", "zero_of_the_shifts": "The blank only adds HfO₂ to HfO₂, which should shift nothing, yet its vacuum step lies 0.26 ± 0.05 V from that of the stack with no layer, for an unknown cause. So the zero of these shifts is unsure by about that much, and those from the blank were mostly more negative than the measured ones.", "threshold_shift_of_all_cells_V": {"mean": -0.288, "standard_error": 0.077, "cells": 128, "mean_from_the_stack_with_no_layer": -0.024}, "r2SCAN": {"vacuum_step_hafnia_less_silica_eV": -2.67, "slab_gap_eV": 3.019, "highest_filled_state_shares": {"O": 0.94, "Si": 0.03, "Hf": 0.0, "Y": 0.03, "Lu": 0.0}, "lowest_empty_state_shares": {"O": 0.39, "Si": 0.0, "Hf": 0.61, "Y": 0.0, "Lu": 0.0}, "threshold_shift_V": 1.253, "largest_force_left_eV_per_angstrom": 0.099, "dopants": {"Lu": {"effective_coordination_number": 5.53, "oxygen_bond_angstrom": 2.22, "share_of_its_oxygens_on_Si": 0.73, "share_of_its_oxygens_on_Hf": 0.36}, "Y": {"effective_coordination_number": 4.65, "oxygen_bond_angstrom": 2.218, "share_of_its_oxygens_on_Si": 0.7, "share_of_its_oxygens_on_Hf": 0.33}}, "Si_O_Si_bridges": 37, "oxygens_on_one_Si": 22, "O_O_bonds": 0}, "structure_from_the_learned_potentials": {"cell_angstrom": [10.5, 10.5, 29.0], "elements": "O O O O O O Si O O O O O Si Si O O Si O O Si O O Si Si O O O Si O Si Si O O O O O Si O O O Si O O Si Si Si O Si Si Si Si Si O O Si Si O O O O O Si O O Si O O O O O O O Hf O Hf Hf O Hf Hf Hf O Hf O O O O O O O Hf Hf O Hf Hf O O O O Hf O O O Hf O O O O Hf O O O O O Hf O O O Hf Hf Hf O Hf O O O Hf Hf O O O O O O O O O O Hf Hf O O O Hf O O O O Y Y Lu O O Lu Y O O O O Y Y O Y O O", "tags": "11011101000011110100001111110101011001101010001011111001111110011000000121112121222212212121211121221121211211122111211112222122112212222121112211111111111111111111", "positions_angstrom": [[1.436, 4.006, 11.728], [2.655, 3.147, 14.245], [5.738, 10.232, 6.205], [0.845, 1.253, 14.726], [4.984, 4.453, 13.56], [4.948, 2.06, 9.854], [6.43, 6.566, 7.433], [0.271, 6.427, 11.814], [1.25, 0.537, 7.318], [0.655, 1.933, 5.197], [3.642, 8.702, 6.643], [6.142, 5.999, 8.955], [4.207, 3.082, 13.756], [3.288, 7.597, 10.432], [10.078, 1.31, 8.978], [4.252, 8.164, 11.702], [0.728, 7.141, 7.834], [2.254, 1.974, 9.298], [9.621, 7.134, 5.287], [8.644, 1.46, 8.172], [10.139, 5.967, 7.591], [3.02, 0.403, 5.525], [4.54, 9.184, 14.752], [9.452, 10.23, 11.975], [6.676, 7.914, 11.093], [0.333, 0.625, 12.07], [8.656, 6.77, 10.016], [1.738, 5.548, 11.836], [0.461, 9.756, 5.092], [5.708, 8.852, 11.976], [0.999, 1.764, 8.354], [5.849, 9.038, 13.676], [2.16, 6.698, 7.181], [0.626, 7.253, 9.421], [6.627, 2.236, 11.664], [4.944, 6.432, 6.718], [1.363, 0.512, 5.701], [7.84, 2.368, 9.264], [8.455, 0.441, 10.917], [7.773, 0.113, 7.946], [3.658, 1.185, 9.416], [8.379, 9.39, 5.775], [3.575, 0.422, 10.846], [7.14, 9.61, 6.832], [4.124, 10.233, 6.582], [3.674, 7.267, 7.354], [3.458, 10.204, 14.081], [10.28, 2.947, 6.182], [10.055, 7.332, 10.623], [7.063, 6.478, 10.338], [0.477, 10.305, 15.375], [8.049, 2.001, 10.843], [8.995, 2.927, 11.761], [0.056, 8.493, 7.238], [9.87, 8.713, 5.786], [5.182, 1.368, 11.349], [0.814, 9.116, 14.328], [2.814, 6.081, 10.757], [6.954, 5.335, 11.42], [9.866, 8.772, 11.348], [8.74, 10.119, 13.408], [9.252, 5.818, 6.235], [8.962, 2.128, 6.72], [9.59, 10.2, 16.26], [8.847, 5.14, 15.281], [9.746, 4.379, 5.591], [3.961, 7.389, 8.949], [6.796, 8.162, 7.496], [7.65, 5.815, 6.64], [4.055, 0.388, 8.076], [0.745, 3.134, 7.498], [2.14, 8.682, 10.584], [5.217, 6.531, 22.378], [9.564, 4.358, 14.03], [5.242, 0.157, 18.092], [8.758, 5.376, 18.482], [5.216, 2.647, 23.851], [5.153, 5.412, 18.425], [3.466, 3.943, 23.481], [1.75, 0.513, 18.4], [1.717, 2.647, 23.854], [6.968, 9.194, 23.479], [10.467, 0.164, 22.093], [6.967, 2.693, 21.897], [5.21, 1.409, 20.162], [5.219, 7.899, 23.849], [5.216, 10.339, 23.903], [6.185, 1.939, 17.877], [3.465, 2.692, 21.896], [10.288, 2.832, 19.788], [3.467, 9.193, 23.479], [0.368, 9.681, 18.954], [6.964, 3.943, 23.481], [9.027, 0.089, 18.327], [7.235, 10.155, 17.567], [10.467, 1.647, 18.157], [3.467, 0.165, 22.089], [4.321, 2.002, 12.58], [8.715, 6.529, 22.379], [10.47, 7.944, 21.892], [1.754, 7.165, 20.095], [8.593, 9.156, 19.7], [10.467, 9.191, 23.48], [1.737, 5.999, 15.881], [3.468, 5.416, 22.092], [8.595, 1.399, 19.987], [4.817, 4.735, 16.588], [1.716, 6.529, 22.377], [5.312, 4.007, 19.977], [7.262, 4.736, 15.111], [0.28, 4.513, 19.022], [8.717, 7.898, 23.85], [8.716, 10.34, 23.908], [6.878, 2.8, 19.647], [1.757, 1.796, 20.151], [4.075, 7.73, 15.102], [10.468, 2.691, 21.899], [7.005, 7.922, 19.785], [10.333, 7.951, 19.786], [3.642, 2.778, 19.73], [7.494, 1.963, 15.227], [5.218, 1.28, 22.378], [3.468, 7.942, 21.894], [1.716, 5.089, 23.904], [5.216, 5.089, 23.906], [6.357, 3.251, 16.212], [1.717, 1.279, 22.381], [8.718, 2.648, 23.854], [8.731, 6.668, 20.302], [5.232, 6.748, 20.288], [8.713, 5.089, 23.907], [6.965, 5.415, 22.091], [3.18, 4.429, 18.823], [6.97, 7.944, 21.893], [1.716, 7.898, 23.848], [6.969, 0.167, 22.091], [1.718, 10.338, 23.906], [3.666, 8.046, 19.747], [10.466, 3.943, 23.483], [6.988, 6.644, 18.286], [5.516, 9.19, 19.471], [10.168, 6.931, 18.139], [8.719, 1.28, 22.382], [10.464, 5.415, 22.093], [1.704, 10.325, 16.526], [4.844, 2.346, 15.121], [2.266, 6.051, 13.284], [7.352, 4.022, 12.93], [0.354, 2.779, 13.057], [3.647, 5.741, 14.933], [6.994, 4.196, 18.035], [9.065, 6.714, 15.081], [2.97, 1.318, 15.474], [7.559, 10.374, 15.147], [3.748, 6.933, 18.14], [3.241, 9.79, 18.9], [5.86, 10.384, 11.53], [3.447, 1.65, 17.878], [2.161, 9.932, 12.234], [0.531, 6.966, 14.332], [5.022, 10.073, 16.093], [1.689, 5.837, 17.966], [9.33, 4.636, 16.736], [8.558, 3.935, 19.958]]}, "structure_after_r2SCAN": {"cell_angstrom": [10.5, 10.5, 29.0], "elements": "O O O O O O Si O O O O O Si Si O O Si O O Si O O Si Si O O O Si O Si Si O O O O O Si O O O Si O O Si Si Si O Si Si Si Si Si O O Si Si O O O O O Si O O Si O O O O O O O Hf O Hf Hf O Hf Hf Hf O Hf O O O O O O O Hf Hf O Hf Hf O O O O Hf O O O Hf O O O O Hf O O O O O Hf O O O Hf Hf Hf O Hf O O O Hf Hf O O O O O O O O O O Hf Hf O O O Hf O O O O Y Y Lu O O Lu Y O O O O Y Y O Y O O", "tags": "11011101000011110100001111110101011001101010001011111001111110011000000121112121222212212121211121221121211211122111211112222122112212222121112211111111111111111111", "positions_angstrom": [[1.479, 3.523, 11.67], [2.828, 2.713, 14.437], [5.738, 10.232, 6.205], [0.992, 0.678, 14.624], [5.07, 3.88, 13.479], [4.874, 1.853, 9.996], [6.43, 6.566, 7.433], [0.358, 5.956, 11.659], [1.25, 0.537, 7.318], [0.655, 1.933, 5.197], [3.642, 8.702, 6.643], [6.142, 5.999, 8.955], [4.304, 2.522, 13.785], [3.406, 7.146, 10.487], [10.076, 1.317, 8.981], [4.602, 7.45, 11.586], [0.728, 7.141, 7.834], [2.251, 1.959, 9.303], [9.621, 7.134, 5.287], [8.644, 1.46, 8.172], [10.139, 5.967, 7.591], [3.02, 0.403, 5.525], [4.621, 8.607, 14.682], [9.422, 9.846, 11.915], [7.015, 7.76, 11.066], [0.271, 0.274, 11.997], [8.778, 6.396, 9.95], [1.824, 5.071, 11.694], [0.461, 9.756, 5.092], [5.834, 8.437, 11.917], [0.999, 1.764, 8.354], [5.939, 8.579, 13.615], [2.16, 6.698, 7.181], [0.717, 7.26, 9.416], [6.58, 1.798, 11.746], [4.944, 6.432, 6.718], [1.363, 0.512, 5.701], [7.803, 2.214, 9.362], [8.427, 0.072, 10.845], [7.773, 0.113, 7.946], [3.578, 1.058, 9.438], [8.379, 9.39, 5.775], [3.418, 0.072, 10.699], [7.14, 9.61, 6.832], [4.124, 10.233, 6.582], [3.674, 7.267, 7.354], [3.518, 9.634, 14.083], [10.28, 2.947, 6.182], [10.146, 7.0, 10.592], [7.171, 6.303, 10.286], [0.555, 9.732, 15.275], [8.0, 1.627, 10.877], [8.927, 2.538, 11.837], [0.056, 8.493, 7.238], [9.87, 8.713, 5.786], [5.118, 0.975, 11.358], [0.816, 8.563, 14.2], [2.878, 5.598, 10.571], [6.916, 5.163, 11.355], [9.877, 8.368, 11.404], [8.711, 9.73, 13.341], [9.252, 5.818, 6.235], [8.962, 2.128, 6.72], [9.683, 9.557, 16.176], [8.951, 4.614, 15.244], [9.746, 4.379, 5.591], [3.961, 7.389, 8.949], [6.796, 8.162, 7.496], [7.65, 5.815, 6.64], [4.055, 0.388, 8.076], [0.745, 3.134, 7.498], [2.263, 8.066, 11.111], [5.295, 5.706, 22.288], [9.81, 4.061, 13.97], [5.326, -0.598, 18.051], [8.846, 4.604, 18.429], [5.294, 1.822, 23.761], [5.222, 4.644, 18.328], [3.544, 3.118, 23.391], [1.828, -0.274, 18.328], [1.795, 1.822, 23.763], [7.046, 8.369, 23.388], [10.545, -0.661, 22.002], [7.044, 1.868, 21.806], [5.279, 0.608, 20.087], [5.297, 7.074, 23.759], [5.294, 9.514, 23.813], [6.206, 1.214, 17.824], [3.542, 1.867, 21.806], [10.369, 2.044, 19.706], [3.545, 8.368, 23.388], [0.452, 8.881, 18.83], [7.042, 3.118, 23.391], [9.112, -0.682, 18.248], [7.298, 9.387, 17.55], [10.546, 0.871, 18.093], [3.545, -0.66, 21.999], [4.165, 1.452, 12.596], [8.792, 5.704, 22.289], [10.548, 7.118, 21.802], [1.838, 6.358, 20.019], [8.688, 8.364, 19.615], [10.545, 8.366, 23.39], [1.786, 5.459, 15.78], [3.546, 4.59, 22.002], [8.675, 0.604, 19.922], [4.932, 4.059, 16.477], [1.794, 5.704, 22.286], [5.382, 3.219, 19.902], [7.411, 4.066, 15.017], [0.367, 3.716, 18.931], [8.795, 7.073, 23.76], [8.794, 9.515, 23.818], [6.952, 2.023, 19.574], [1.838, 0.999, 20.079], [4.234, 7.127, 15.004], [10.545, 1.866, 21.809], [7.085, 7.155, 19.689], [10.424, 7.171, 19.702], [3.719, 2.006, 19.637], [7.763, 1.243, 15.449], [5.296, 0.455, 22.288], [3.546, 7.117, 21.804], [1.794, 4.264, 23.814], [5.294, 4.264, 23.815], [6.539, 2.555, 16.152], [1.794, 0.454, 22.29], [8.796, 1.823, 23.764], [8.812, 5.877, 20.222], [5.31, 5.952, 20.2], [8.791, 4.264, 23.817], [7.043, 4.59, 22.001], [3.262, 3.64, 18.702], [7.048, 7.119, 21.803], [1.794, 7.072, 23.758], [7.047, -0.658, 22.001], [1.795, 9.513, 23.816], [3.745, 7.256, 19.656], [10.544, 3.118, 23.393], [7.072, 5.888, 18.198], [5.578, 8.399, 19.419], [10.258, 6.153, 18.079], [8.796, 0.455, 22.292], [10.542, 4.59, 22.003], [1.782, 9.7, 16.421], [5.06, 1.676, 15.003], [2.358, 5.525, 13.16], [7.275, 3.772, 12.78], [0.352, 2.354, 13.008], [3.676, 5.154, 14.839], [7.09, 3.444, 17.99], [9.106, 6.208, 15.165], [3.091, 0.758, 15.506], [7.627, 9.691, 15.123], [3.815, 6.162, 18.051], [3.315, 8.999, 18.8], [5.712, 9.969, 11.472], [3.51, 0.903, 17.812], [2.144, 9.693, 12.307], [0.548, 6.379, 14.19], [5.105, 9.445, 16.046], [1.748, 5.068, 17.839], [9.417, 3.964, 16.651], [8.645, 3.14, 19.892]]}, "run_times": ["melt and quench of 2 cells with the learned potential PET-MAD, 64 runs (164 atoms): 2,551 to 5,134 s each on 4 vCPUs (AMD EPYC, Intel Xeon).", "r²SCAN relaxation, 128 runs (164 atoms): 140 to 786 s each on 16 vCPUs (AMD EPYC, Intel Xeon).", "HSE06 single point, 4 runs (164 atoms): 558 to 772 s each on 16 vCPUs (AMD EPYC)."]}